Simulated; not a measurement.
{"formula": "Ba2Pd6GeTe", "space_group": "C2/m", "property": "plasma frequency and Fermi velocity", "method": {"name": "r²SCAN", "program": "The DFT code and BoltzTraP2 26.3.1", "known_error": "In our tests on 28 metals, its plasma frequencies missed the measured ones by 13% in the median and were mostly too high, most of all in the magnets Fe and FeSn, at 1.7 and 2.6 times the measured."}, "notes": ["BoltzTraP2 interpolated the bands from 694 irreducible k-points. The sums over the Fermi surface are at 300 K, without spin–orbit coupling. The plasma frequency is Drude's, unscreened. All electrons are taken to have one mean free path λ, which isn't calculated. Correlations that make electrons heavier are left out."], "structure": {"cell": {"a": 12.29, "b": 5.73, "c": 8.476, "beta": 129.59}, "sites": [["Ba", "4i", 0.2505, 0, 0.7106], ["Pd", "4i", 0.2453, 0, 0.112], ["Pd", "8j", 0.0241, 0.2473, 0.7868], ["Ge", "2a", 0, 0, 0], ["Te", "2d", 0, 0.5, 0.5]], "relaxed_in": "r²SCAN", "starting_structure": "a calculated one from the Alexandria database"}, "values": {"plasma_frequency_eV": 2.57, "rms_fermi_velocity_1e5_m_per_s": 4.21, "resistivity_times_mean_free_path_1e-16_ohm_m2": 33.6, "lowest_plasma_frequency_eV": 2.32, "highest_plasma_frequency_eV": 2.85, "resistivity_times_mean_free_path_along_best_axis_1e-16_ohm_m2": 27.8, "resistivity_times_mean_free_path_along_worst_axis_1e-16_ohm_m2": 40.5}, "ground_state": {"method": "r²SCAN", "program": "dft", "energy_above_hull_meV_per_atom": 114, "magnetic_order": "none"}, "notes_on_the_results": {"notes": ["The plasma frequency is 2.85 eV along b, 2.51 normal to the ab plane and 2.32 along a, with a root mean square of 2.57. On their own k-mesh, these sums have 0.33 states per eV and atom at the Fermi level.", "The resistivity times λ is 27.8 × 10⁻¹⁶ Ω m² along b, 35.1 at 18° from the normal to the ab plane and 40.5 at 18° from a, with a harmonic mean of 33.6."]}, "run_times": {"this_property": ["r²SCAN single point with band energies, 5 runs (10 atoms, 200 k-points): from 18 s (bands at 694 k-points) to 44 s (bands at 320 k-points) on 16 vCPUs, summing to 2.4 min.", "BoltzTraP2, band interpolation and Boltzmann transport, 3 runs (10 atoms, 4 bands): from 3 s (95 irreducible k-points) to 5 s (694 irreducible k-points) on 4 vCPUs (AMD EPYC), summing to 11 s.", "Together these used 40 vCPU-minutes."]}}